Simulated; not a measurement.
{"film": "amorphous GeO₂", "guest": "Al", "charge": "+1", "method": "Plane-wave PAW DFT in our DFT code, at Γ, in fixed periodic cells with one added atom of the guest. Many starts were proposed by a learned potential, and r²SCAN found every structure here, with a cutoff of 330 eV, coarse grids and a held total spin. Energies are single points at those structures, with a free spin and the program's search for lower electronic states, in r²SCAN, r²SCAN+rVV10 and PBEsol at 570 eV, and in HSE06 and DD-PBE0 at 510 eV. (The cutoffs are smooth, and the program's warnings quote their upper ends, 10% higher.) Another method may prefer another site, spin or path than r²SCAN's. DD-PBE0 is PBE0 with 1/ε∞ of exact exchange, here 0.4. A full shell with a wide gap was tested for a magnetic state only in r²SCAN. There is no spin–orbit coupling, and no thermal or zero-point term. A cell's highest filled and lowest empty Kohn–Sham levels are given where they lie at the guest, shifted for its images, which can put them outside the gap.", "cells": "The film is modelled by 6 periodic cells, with no surface, which were chosen from 11 for a low energy and a wide gap. First the learned potential PET-MAD-S 1.6 quenched them from the melt at a median rate of about 60 K/ps, with springs to keep hot anions from pairing. r²SCAN, in an earlier build of our DFT code, then aged each by keeping whichever of over 100 local disturbances lowered it, and r²SCAN+rVV10 relaxed it to zero stress. This record uses 2 of them.", "check_against_measurements": "This film and charge haven't been checked. In the method's main check, which it missed, singly charged ions' barriers in SiO₂ and As₂Se₃ were about a quarter too low. Six looser comparisons were from 56% too low to 31% too high, and four disputed or doubtful measurements were missed by factors of 2 to 9.", "known_errors": "Cells' barriers scatter by a median 21% of their mean. A missed chain leaves a barrier too high, and a missed site too low. Searched twice as hard from another seed, 11 barriers under 2.8 eV moved by a mean of 7% (37% at worst). Higher ones are usually too high: 11 moved by a mean of 12% (39% at worst), mostly downwards. The RPA, at r²SCAN's structures, differed from 113 full shells' barriers by a mean of 4%, and VASP's r²SCAN from 14 barriers by 1%. In cells four times as large, 9 barriers at charge +1 moved by a mean of 1.4%, and 3 other saddles weren't found again. Real films have rarer and deeper traps, and other defects, than a few small cells do.", "film_alone": {"atoms_in_a_cell": {"Ge": 36, "O": 72}, "density_g_per_cm3": 3.45, "r²SCAN_permittivity_at_Γ_as_a_median_of_three_cells": {"static": 5.12, "optical": 2.5}, "gap_at_Γ_eV": {"r²SCAN": 4.08, "r²SCAN+rVV10": 4.04, "PBEsol": 3.39, "HSE06": 5.33, "DD-PBE0": 7.73}}, "definitions": "A cell's barrier is the highest top on the lowest chain of hops found that takes the guest from its lowest site to a site at least 10 Å away, and counts from the lowest site. The search, in r²SCAN, pulled the guest from the low sites in many directions, ran elastic bands between some of them, converged the saddles that mattered, and relaxed to both sides of each. The other methods were run only at the first site and r²SCAN's one or two highest tops, so they can miss their own highest. It's that atom's own barrier, with no field and no other defect. The charge is the whole cell's, and the barrier has no correction for its images. The film's strain energy is that of its atoms as they stand, with the guest taken away, over the untouched film. Its lasting change compares the last site with the first, each emptied and relaxed. Two of the film's atoms count as bonded up to 0.33 Å over their covalent radii's sum, unless both are Si, Ge, B or P and they share two or more N, O or C neighbours. A bond is listed as broken or made only if their distance also changes by over 0.5 Å, and a metal's contacts with metals, Si or Ge aren't listed.", "this_charge's_mean_energy_over_the_stablest_at_mid-gap_eV": {"r²SCAN": 0.0, "HSE06": 0.0}, "mean_barrier_eV": {"r²SCAN": 3.74, "r²SCAN+rVV10": 3.7, "PBEsol": 3.58, "HSE06": 3.9, "DD-PBE0": 4.24}, "methods_spread_percent_of_r²SCAN's": 18, "methods_agree_on_the_cells'_order": true, "rates": {"about": "log₁₀ of the rate a second of such a move, from each method's mean barrier, with an assumed prefactor of 10¹³ a second, no field, and the film and the charge unchanged. An error of 0.2 eV is 1.5 powers of ten at 400 °C.", "100 °C": {"r²SCAN": -37.5, "r²SCAN+rVV10": -37.0, "PBEsol": -35.4, "HSE06": -39.7, "DD-PBE0": -44.3, "r²SCAN's_slowest_and_fastest_cells": [-39.5, -35.5]}, "400 °C": {"r²SCAN": -15.0, "r²SCAN+rVV10": -14.7, "PBEsol": -13.8, "HSE06": -16.2, "DD-PBE0": -18.7, "r²SCAN's_slowest_and_fastest_cells": [-16.1, -13.9]}}, "by_cell": {"cell 1": {"search": "9 paths that a learned potential proposed, 514 pulls (200 of them drawing together atoms of the film that had lost a bond) and 26 bands met 354 sites and 38 converged saddles, in 27,778 force calls, of which the last 7,405 gained little or nothing.", "barrier_eV": {"r²SCAN": 3.89, "r²SCAN+rVV10": 3.83, "PBEsol": 3.75, "HSE06": 4.09, "DD-PBE0": 4.5}, "r²SCAN": {"lowest_site": {"film's_bonds_changed": {"broken": {"Ge–O": 1}}, "neighbours_Å": "O 1.68, O 1.84, O 1.91, O 1.93, O 2.01", "guest's_Bader_charge_e": 2.6, "cell's_moment_μB": 0, "film's_strain_energy_eV": 7.07, "atoms_within_3.6_Å_of_the_guest_xyz": "O 0.32 1.15 -1.18; O -0.66 -1.72 -0.04; O -1.79 0.42 0.52; O 0.06 -0.34 1.90; O 1.93 -0.49 0.30; Ge -1.70 -1.18 1.63; Ge 1.63 -1.12 2.01; Ge 0.24 1.93 -2.70; Ge -0.82 -3.24 -0.92; Ge -3.10 1.59 0.22; Ge 3.54 0.09 -0.19"}, "highest_top": {"distance_from_the_lowest_site_Å": 4.1, "film's_bonds_changed_since_then": {"broken": {"Ge–O": 2}, "made": {"Ge–O": 2}}, "neighbours_Å": "O 1.68, O 1.85, O 1.87, O 2.33, O 2.45", "guest's_Bader_charge_e": 2.56, "cell's_moment_μB": 0, "film's_strain_energy_eV": 8.55, "atoms_within_3.6_Å_of_the_guest_xyz": "O -0.10 -0.33 1.65; O 1.15 1.41 -0.30; O -0.24 0.04 -1.86; O -1.99 1.21 0.03; O 1.84 -1.46 0.70; Ge 0.60 1.72 -1.99; Ge 1.55 -0.49 2.38; O -0.47 2.44 2.18; O -2.02 -2.00 -1.85; Ge -1.70 -0.65 -2.87; Ge 2.82 1.81 0.56; O 2.75 0.78 1.91; Ge -1.91 2.59 1.25"}, "hops": [{"top_eV": 3.01, "neighbours_at_the_top_Å": "O 1.73, O 1.76, O 1.79, O 1.84", "next_site_eV": 0.52, "neighbours_there_Å": "O 1.70, O 1.72, O 1.73, O 1.88", "guest_moves_Å": 3.6, "film's_largest_move_Å": 2.6, "lesser_sites_passed": 5}, {"top_eV": 3.83, "neighbours_at_the_top_Å": "O 1.64, O 1.66", "next_site_eV": 2.15, "neighbours_there_Å": "O 1.70, O 1.72, O 1.90, O 1.98", "guest_moves_Å": 3.5, "film's_largest_move_Å": 2.5, "lesser_sites_passed": 2}, {"top_eV": 3.89, "neighbours_at_the_top_Å": "O 1.68, O 1.85, O 1.87, O 2.33, O 2.45", "next_site_eV": 1.28, "neighbours_there_Å": "O 1.69, O 1.71, O 1.78, O 1.89", "guest_moves_Å": 2.1, "film's_largest_move_Å": 2.2, "lesser_sites_passed": 3}, {"top_eV": 3.54, "neighbours_at_the_top_Å": "O 1.69, O 1.78, O 1.88, O 1.91", "next_site_eV": 1.09, "neighbours_there_Å": "O 1.74, O 1.80, O 1.88, O 1.94, O 1.95", "guest_moves_Å": 2.8, "film's_largest_move_Å": 2.1, "lesser_sites_passed": 1}, {"top_eV": 2.26, "neighbours_at_the_top_Å": "O 1.70, O 1.70, O 1.75, O 1.90", "next_site_eV": 0.99, "neighbours_there_Å": "O 1.74, O 1.75, O 1.77, O 1.80", "guest_moves_Å": 2.1, "film's_largest_move_Å": 2.0, "lesser_sites_passed": 6}, {"top_eV": 3.65, "top_is": "the highest point of a pull or a band, as no saddle converged", "neighbours_at_the_top_Å": "O 1.80, O 1.82, O 1.83, O 2.02, O 2.22", "next_site_eV": 1.87, "neighbours_there_Å": "O 1.76, O 1.81, O 1.90, O 1.90, O 2.05", "guest_moves_Å": 0.9, "film's_largest_move_Å": 1.4, "lesser_sites_passed": 1}], "film's_bonds_changed_at_the_end": {"broken": {"Ge–O": 8}, "made": {"Ge–O": 8}}, "lasting_change_in_the_film_eV": 3.34}}, "cell 2": {"search": "7 paths that a learned potential proposed, 634 pulls (271 of them drawing together atoms of the film that had lost a bond) and 31 bands met 394 sites and 49 converged saddles, in 32,792 force calls, of which the last 7,260 gained little or nothing.", "barrier_eV": {"r²SCAN": 3.59, "r²SCAN+rVV10": 3.57, "PBEsol": 3.4, "HSE06": 3.7, "DD-PBE0": 3.98}, "r²SCAN": {"lowest_site": {"film's_bonds_changed": {"broken": {"Ge–O": 2}, "made": {"Ge–O": 1}}, "neighbours_Å": "O 1.70, O 1.71, O 1.78, O 1.84", "guest's_Bader_charge_e": 2.59, "cell's_moment_μB": 0, "highest_filled_level": {"over_the_film's_valence_edge_eV": -0.11, "share_on_the_guest": 0.01}, "film's_strain_energy_eV": 8.13, "atoms_within_3.6_Å_of_the_guest_xyz": "O -0.41 1.44 -0.81; O 1.60 -0.53 0.27; O -1.12 -1.30 -0.48; O -1.11 0.37 1.43; Ge -2.45 -1.11 1.17; Ge -1.54 2.12 1.59; Ge 3.14 -0.71 -0.47; Ge -1.73 -1.95 -1.99; Ge -0.17 2.65 -1.99; O -0.20 3.21 1.47"}, "highest_top": {"distance_from_the_lowest_site_Å": 6.1, "film's_bonds_changed_since_then": {"broken": {"Ge–O": 3}, "made": {"Ge–Ge": 1, "Ge–O": 3}}, "neighbours_Å": "O 1.74, O 1.75, O 1.92, O 1.94, O 2.06", "guest's_Bader_charge_e": 2.58, "cell's_moment_μB": 0, "film's_strain_energy_eV": 9.52, "atoms_within_3.6_Å_of_the_guest_xyz": "O -0.67 -1.04 -1.22; O -0.86 -0.22 1.51; O 1.60 -0.97 0.46; O 0.78 1.61 0.74; O -0.68 1.48 -1.27; Ge -0.18 1.17 2.33; Ge -1.47 0.09 -2.22; O 2.10 -0.16 -2.08; Ge 2.44 -1.53 -1.05; Ge 2.43 -0.28 1.97; Ge 2.44 2.27 0.51; O 1.26 0.43 3.10"}, "hops": [{"top_eV": 3.46, "neighbours_at_the_top_Å": "O 1.72, O 1.74, O 1.77, O 1.83", "next_site_eV": 0.72, "neighbours_there_Å": "O 1.69, O 1.83, O 1.89, O 1.92, O 2.00", "guest_moves_Å": 3.0, "film's_largest_move_Å": 2.9, "lesser_sites_passed": 4}, {"top_eV": 3.22, "top_is": "the highest point of a pull or a band, as no saddle converged", "neighbours_at_the_top_Å": "O 1.71, O 1.77, O 1.87, O 1.88", "next_site_eV": 1.98, "neighbours_there_Å": "O 1.77, O 1.81, O 1.89, O 1.96, O 1.97", "guest_moves_Å": 3.2, "film's_largest_move_Å": 3.0, "lesser_sites_passed": 5}, {"top_eV": 3.59, "neighbours_at_the_top_Å": "O 1.74, O 1.75, O 1.92, O 1.94, O 2.06", "next_site_eV": 0.93, "neighbours_there_Å": "O 1.72, O 1.73, O 1.90, O 1.93, O 2.05", "guest_moves_Å": 0.7, "film's_largest_move_Å": 1.8, "lesser_sites_passed": 3}, {"top_eV": 3.43, "top_is": "the highest point of a pull or a band, as no saddle converged", "neighbours_at_the_top_Å": "O 1.70, O 1.75, O 1.83, O 1.84", "next_site_eV": 1.61, "neighbours_there_Å": "O 1.74, O 1.77, O 1.86, O 1.95, O 2.00", "guest_moves_Å": 2.4, "film's_largest_move_Å": 3.3, "lesser_sites_passed": 1}, {"top_eV": 3.17, "top_is": "the highest point of a pull or a band, as no saddle converged", "neighbours_at_the_top_Å": "O 1.81, O 1.81, O 1.83, O 1.86, O 1.86", "next_site_eV": 1.07, "neighbours_there_Å": "O 1.69, O 1.71, O 1.86, O 1.87", "guest_moves_Å": 1.7, "film's_largest_move_Å": 1.9, "lesser_sites_passed": 1}, {"top_eV": 3.4, "neighbours_at_the_top_Å": "O 1.75, O 1.86, O 1.87, O 1.98, O 2.14", "next_site_eV": 2.17, "neighbours_there_Å": "O 1.77, O 1.82, O 1.84, O 1.86, O 1.89", "guest_moves_Å": 4.7, "film's_largest_move_Å": 2.5, "lesser_sites_passed": 9}], "film's_bonds_changed_at_the_end": {"broken": {"Ge–O": 3}, "made": {"Ge–O": 5}}, "lasting_change_in_the_film_eV": 0.21}}}, "doubts": ["Some of these results are doubtful; see the notes after them."], "notes_on_the_results": {"doubts": ["In cell 1 the guest leaves the film damaged, so a lower way probably exists, which may be a collective one.", "In cell 2 the guest leaves the film damaged, so a lower way probably exists, which may be a collective one."]}, "run_times": ["further relaxations at one charge, in r²SCAN at the searches' cutoff, in our DFT code, 2 runs (109 atoms): 781 to 850 s each on 8 vCPUs (AMD EPYC).", "a stretch of the search for hops, in r²SCAN at the searches' cutoff, in our DFT code, 14 runs (109 atoms): 1,591 to 8,284 s each on 8 vCPUs (AMD EPYC).", "searches for saddles and their ends with a learned potential, and not DFT, 4 runs (109 atoms): 505 to 771 s each on one shared H100.", "saddles from proposed paths, in r²SCAN at the searches' cutoff, in our DFT code, 2 runs (109 atoms): 7,073 to 9,507 s each on 8 vCPUs (AMD EPYC).", "a stretch of the search for hops, in r²SCAN at the searches' cutoff, in our DFT code, 7 runs (109 atoms): 3 to 7,871 s each on 16 vCPUs (AMD EPYC, AMD EPYC 9755, Intel Xeon 6975P-C, Intel Xeon Platinum 8488C).", "single points in r²SCAN, with the search for lower states, in our DFT code, 8 runs (108 to 109 atoms): 87 to 3,135 s each on 8 vCPUs (AMD EPYC, AMD EPYC 9755, Intel Xeon).", "single points in r²SCAN, then r²SCAN+rVV10, then PBEsol, with the search for lower states, in our DFT code, 6 runs (109 atoms): 83 to 253 s each on 8 vCPUs (AMD EPYC, AMD EPYC 9755, Intel Xeon).", "single points in HSE06, then DD-PBE0, with the search for lower states, in our DFT code, 6 runs (109 atoms): 15 to 20 s each on one H100.", "relaxations of the film with the guest taken out, in r²SCAN at the searches' cutoff, in our DFT code, 2 runs (108 atoms): 533 to 2,320 s each on 4 vCPUs (Intel Xeon)."]}